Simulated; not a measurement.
{"formula": "Cr2(PO4)3", "space_group": "R-3c", "property": "relaxed structure and formation energy", "method": {"name": "r²SCAN+U (U = 1 eV on Cr)", "program": "dft", "known_error": "On oxides and halides with a U in our tests, it missed measured formation enthalpies by 0.03 eV per atom and volumes by 1% on average. Its competing phases and elements may have used any of our builds. Put on one zero, their energies agreed within 0.13 meV per atom in nine of ten, but about one magnetic run in fifty ended in another state."}, "notes": ["A learned potential took the relaxation's first steps, and DFT finished it. No distortion of lower symmetry was looked for, except any that an order of spins or orbitals brings, so the crystal may be unstable against one.", "The hull is built from a list of measured and predicted phases of these elements, in the same method. Most of those were relaxed by a learned potential and then loosely by DFT, which in a few left the potential's cell as it was.", "The energies of the metals with a U, and of O₂, F₂ and Cl₂, each have a shift that is fitted to measured formation enthalpies.", "The states at the Fermi level are averaged over about 0.1 eV.", "A label such as O1 counts that element's sites, in the structure's order.", "The formation energy is relative to Cr's fitted energy, black P (measured enthalpies usually start from red P or else from white P, which lies higher) and O₂'s fitted energy.", "Our list of phases has no other structure of this formula, so none was compared.", "The relaxed crystal is itself among the listed phases, one from the Materials Project.", "r²SCAN+U can choose the wrong magnetic order, or give one to a crystal that really has none."], "caution": "Some of these results are doubtful; see the notes after them.", "values": {"formation_energy_eV_per_atom": -2.157, "energy_above_hull_meV_per_atom": 81, "band_gap_eV": 0.0, "states_at_fermi_level_per_eV_per_atom": 0.34, "unenhanced_sommerfeld_coefficient_mJ_per_K2_per_mol_of_atoms": 0.81, "density_g_per_cm3": 3.03, "volume_Å3_per_atom": 12.53, "magnetic_order": "ferromagnetic", "kind_of_order_is_decided_in_this_method": true, "net_moment_μB_per_formula_unit": 3.0, "dimensions_of_bonding": 3, "is_polar": false, "nearest_neighbours_Å": {"P–O": 1.52, "Cr–O": 1.87}, "neighbours": {"Cr": "6 O (3 at 1.87 and 3 at 1.88 Å) [CrO₆ octahedron]", "P": "4 O (2 at 1.52 and 2 at 1.53 Å)", "O1": "1 P at 1.52 Å and 1 Cr at 1.88 Å (P–O–Cr 156°)", "O2": "1 P at 1.53 Å and 1 Cr at 1.87 Å (P–O–Cr 145°)"}, "lowest_mixture_of_other_formulas": [{"formula": "Cr2P4O13", "space_group": "P2_1/c", "share_of_atoms": 0.559, "formation_energy_eV_per_atom": -2.445, "structure_is_from": "the Materials Project"}, {"formula": "CrPO4", "space_group": "Imma", "share_of_atoms": 0.353, "formation_energy_eV_per_atom": -2.47, "structure_is_from": "the Materials Project"}, {"formula": "O2", "share_of_atoms": 0.088}], "energy_above_that_mixture_meV_per_atom": 81}, "structure": {"cell": {"a": 8.418, "c": 20.819}, "sites": [["Cr", "12c", 0, 0, 0.1386], ["P", "18e", 0.2846, 0, 0.25], ["O", "36f", 0.0173, 0.1932, 0.1895], ["O", "36f", 0.0251, 0.1898, 0.9145]], "relaxed_in": "r²SCAN+U (U = 1 eV on Cr)", "before_relaxation": {"source": "a calculated one from the Alexandria database", "space_group": "R-3c", "cell": {"a": 8.568, "c": 21.474}, "sites": [["Cr", "12c", 0, 0, 0.1412], ["P", "18e", 0.2852, 0, 0.25], ["O", "36f", 0.0196, 0.1971, 0.1907], ["O", "36f", 0.0231, 0.1904, 0.9135]]}}, "notes_on_the_results": {"notes": ["Through its 6 O, Cr shares corners with 6 P. Through its 4 O, P shares corners with 4 Cr.", "A distortion to a lower symmetry shifts atoms by up to 0.01 Å, which is averaged out in the structure that is given.", "Occupations of the d shells' natural orbitals, out of 1 for each spin, with U = 1 eV on Cr: Cr, majority 0.90, 0.73 × 2, 0.35 × 2 and minority 0.29 × 2, 0.17 × 2, 0.14.", "The electrons with a U may settle in several states, and this is the lowest that a search found in this cell.", "The crystal comes out as a metal with its U, which suits insulators: a U favours moments, and an order of charges or orbitals that would open a gap can be missed."]}, "run_times": {"relaxation_and_ground_state": ["The learned potential PET-OMat, first guess at the structure, which DFT may not use (34 atoms): 19 s on 4 vCPUs (AMD EPYC).", "r²SCAN+U single point, 9 runs (34 atoms): from 19 s (4×4×4 k-mesh, light settings) to 68 s (3×3×3 k-mesh, spin-polarised) on 4 vCPUs (AMD EPYC), summing to 5.6 min.", "r²SCAN+U single point, 41 runs (spin-polarised): from 14 s (34 atoms, 4×4×4 k-mesh, light settings) to 5.7 min (136 atoms, 80 k-points) on 16 vCPUs (AMD EPYC), summing to 31 min.", "r²SCAN+U search for the lowest filling of the orbitals, 2 runs (34 atoms, 9 k-points, spin-polarised, light settings): 27 to 37 s each on 4 vCPUs (AMD EPYC).", "r²SCAN+U search for the lowest filling of the orbitals (68 atoms, 4 k-points, spin-polarised, light settings): 4.4 min on 16 vCPUs (AMD EPYC).", "r²SCAN+U relaxation, 11 runs (spin-polarised): from 40 s (34 atoms, 108 k-points, 9 steps) to 11 min (136 atoms, 32 k-points, 15 steps) on 16 vCPUs (AMD EPYC), summing to 34 min.", "r²SCAN+U single point (68 atoms, 32 k-points, spin-polarised, light settings): 49 s on 16 vCPUs (AMD EPYC).", "r²SCAN+U single point with band energies, 2 runs (34 atoms, 6×6×6 k-mesh, spin-polarised): 62 s (bands at 31 k-points) and 90 s (bands at 150 k-points) on 16 vCPUs (AMD EPYC).", "Together these used 20 vCPU-hours."]}}